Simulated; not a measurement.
{"subject": "A step of wet etching: the Si–Si bond of Si(SiH₃)(SnH₃)(OH)–SiH₃, attacked in water by H₂O₂, as an oxidant, with 3 further water molecules", "context": "The cluster is a free molecule that stands for one site of SiGeSn, with no lattice to hold it. The etchant is met in peroxide baths. Clusters and etchants are crossed systematically, so this needn't be a workable etch, and one step's rate isn't a film's etch rate.", "cluster_smiles": "O[Si:1]([SiH3])([SnH3])[SiH3:2]", "etchant_smiles": "[OH:3][OH:4]", "numbered_atoms": "1 is the centre, 2 leaves it, and 3 or an atom like it attacks, and parts from 4. Protons on N, O, S and halogens are free to move, so the names are of the starting forms.", "total_charge": 0, "method": {"search": "A learned potential (OrbMol-v2), with a correction for the solvent that we fitted to DFT, searched at random for the complexes, intermediates and saddles, with protons passing directly or by way of the other molecules. It kept only paths on which the named etchant breaks the named bond, though a water may bind the centre too, and which leave the cluster's other bonds whole. So an attack by another of the molecules, on another bond or on a capping group may be faster. Most of that search ran on a quicker network that we taught to copy the potential, which then refined the lowest. All structures are closed shells, so no path by way of radicals, or of the solid's own electrons and holes, was searched.", "structures_and_vibrations": "B3LYP-D4 in PySCF, in a C-PCM continuum of water with SMD's radii (but at least 2 Å for metals), then converged the lowest candidates, followed each saddle downhill to both its ends by relaxations in short steps, and gave the vibrations, by differences of its forces. Its basis is def2-SVP on H to F, and def2-TZVP on heavier atoms without the main groups' f functions, with diffuse functions on N, chalcogens and halogens. Every structure, vibration and energy here is from DFT or beyond. ", "energies": "Final energies are single points by PySCF, in the def2-TZVPD basis with density fitting, in SMD's continuum of water at 25 °C, with SMD18's radii for Br and I and at least 2 Å for each metal. Elements past Kr have def2's scalar-relativistic core potentials, and there is no other relativity, no spin–orbit coupling and no counterpoise correction. The second continuum is C-PCM, with 1.2 times the van der Waals radii (1.32 Å for H, and at least 2.4 Å for metals) and no surface tensions. The values in a vacuum are on the same structures. There most ions with two or more negative charges don't bind their last electrons, which only the basis holds in. CCSD(T) is a composite estimate of its basis limit in a vacuum, with ωB97M-V's solvation energy added: Hartree–Fock in quadruple zeta, MP2's correlation extrapolated from triple and quadruple zeta (both by PySCF), and Psi4's DLPNO-CCSD(T) less its local MP2 in triple zeta, with its normal cut-offs, but for a tight one on pairs and looser ones on triples. The bases are jun-cc-pV(n+d)Z for H, B to F and Al to Cl, cc-pwCVnZ for the d block, and aug-cc-pwCVnZ less its highest diffuse shell for the heavier p block, with core potentials from Cu on. The d block's outer cores and the heavier p block's d shells are correlated, and other cores are frozen. On 14 small reactions of ours, the local approximation was 0.014 eV (0.6% of their mean size) from canonical CCSD(T) on average, and at most 0.04 eV (3%), and bound every complex a little too weakly.", "charges_and_bond_orders": "Charges, Wiberg's bond orders (both in intrinsic atomic orbitals) and frontier levels are ωB97M-V's in SMD. Atoms are numbered by their lines in that point's own structure, and angles are in degrees.", "free_energies": "A free energy adds to each method's energy the zero-point and thermal terms of a rigid rotor and harmonic oscillator, with Grimme's free-rotor entropy for soft modes, at 1 mol/L. Each state is the lowest arrangement that was found for it, with no symmetry number or entropy of conformers, so values are for one bond. Changes of conformer and of hydrogen bonds, the moves of protons away from an intermediate's centre or within the reactants' and products' complexes, and a metal's uptake of water are all taken to be fast.", "barriers_and_rates": "The barrier is the largest rise in free energy along the path, from the separate reactants, their complex, or any intermediate that is reached before that rise's top. B3LYP-D4, with estimated thermal terms, judges which minima off the path are so reached. But where such a minimum seemed deep enough to raise the barrier, and its way in lay within about 30 kJ/mol of that top, ωB97M-V at 25 °C settles it for all methods. Every method's barrier is along the path that is lowest by ωB97M-V, which needn't be its own lowest. Rates are Eyring's, with no tunnelling or recrossing. The continuum is that of pure water at 25 °C at every temperature, which is a rough stand-in for a hot or concentrated bath, and its own entropy is counted in the energy. Bringing molecules together costs a gas's entropy here, so a barrier from the separate reactants probably grows too fast with temperature, by roughly 15 kJ/mol in 100 K, and these rates give no reliable activation energy."}, "known_errors": "These calculations missed their check against measurements, in every method. On 31 measured rates of molecules in water, ωB97M-V's barriers are 13 kJ/mol (17%) off on average, which is over a hundredfold in rate. It orders 49 of 53 clearly different pairs of molecules' rates rightly, but its differences are about as far off as the measured ones are large. Against 19 etch rates of Si, Ge and their compounds, each taken as one site's barrier, it's 27 kJ/mol (30%) off, and orders only 16 of 21 clear pairs rightly, so it doesn't predict selectivities. Its 22 activation energies are 30 kJ/mol (51%) too low on average. No molecule tested an oxidation, fluoride's attack on Si, or any bond of Si or Ge but Si–O, and nothing tested HfO₂, ZrO₂, a low-k film or any III–V compound but AlN. For Si–Si and Si–H bonds, ωB97M-V's barriers are 4 kJ/mol (5%) off on average against five etch rates of silicon, in baths with no oxidant. In our oxidations by peroxides, ωB97M-V is on average 14 kJ/mol (about 12% of the barrier) above CCSD(T) at 100 highest saddles whose O–O is over 1.7 Å, by up to 49, but on average level with it at 292 shorter ones. So a barrier with a long O–O is probably too high, and its choice between two mechanisms with unlike O–O lengths is unreliable. The products' complex is the lowest oxidised form that was found, which may lie further steps beyond the last saddle. In our own tests, three new searches in place of the one, with an earlier and less thorough way of following them up, moved 102 barriers by 4 kJ/mol (6%) on average, 13 of them by over 10, and by at most 26. Converging and vibrating the structures again in a triple-zeta basis on every atom moved 21 smaller cases' barriers by 1.2 kJ/mol (1.4%) on average, and by at most 4. The forces leave out the grid's response. Adding it, on a finer grid, moved 34 structures' free energies by 0.3 kJ/mol on average (0.4% of a typical barrier), and by at most 3.", "separate_reactants": {"about": "The zero of every level is the cluster alone at 1 mol/L, and the etchant together with its waters at 1 mol/L, each in the continuum.", "cluster": {"centre": "Si2", "centre's_charge": 0.45, "centre's_neighbours": [{"atoms": "Si2–Si4", "group": "SiH₃, which leaves", "length_ang": 2.353, "bond_order": 0.96, "charge": 0.36}, {"atoms": "Si2–O1", "group": "OH", "length_ang": 1.682, "bond_order": 0.74, "charge": -0.9, "hydrogen_bonds_accepted": 0, "angle_from_the_leaving_atom": 111}, {"atoms": "Si2–Si3", "group": "SiH₃", "length_ang": 2.345, "bond_order": 0.98, "charge": 0.39, "angle_from_the_leaving_atom": 110}, {"atoms": "Si2–Sn5", "group": "SnH₃", "length_ang": 2.595, "bond_order": 0.92, "charge": 0.49, "angle_from_the_leaving_atom": 109}], "highest_filled_eV": -8.89, "lowest_empty_eV": 0.671}, "etchant_with_its_waters": {"molecules": "H₂O₂ + 3 H₂O", "highest_filled_eV": -10.452}}, "mechanism": "oxidation in several steps", "lowest_path_found": [{"point": "the reactants' complex", "molecules": "Si₃SnH₁₀O + H₂O₂ + 3 H₂O", "free_energy_at_25_C_kJ_per_mol": {"ωB97M-V": 23.2, "PBE0-D3(BJ)": 18.3, "r²SCAN-D4": 17.0, "LC-ωPBE-D3(BJ)": 23.8, "ωB97M-V in C-PCM": 29.8}, "energy_without_thermal_terms_by_ωB97M-V_kJ_per_mol": -40.9, "centre": "Si2", "centre's_charge": 0.45, "centre's_neighbours": [{"atoms": "Si2–Si5", "group": "SiH₃, which leaves", "length_ang": 2.351, "bond_order": 0.97, "charge": 0.37}, {"atoms": "Si2–O1", "group": "OH", "length_ang": 1.676, "bond_order": 0.74, "charge": -0.89, "hydrogen_bonds_accepted": 1, "angle_from_the_leaving_atom": 111}, {"atoms": "Si2–Si3", "group": "SiH₃", "length_ang": 2.346, "bond_order": 0.98, "charge": 0.39, "angle_from_the_leaving_atom": 111}, {"atoms": "Si2–Sn4", "group": "SnH₃", "length_ang": 2.599, "bond_order": 0.92, "charge": 0.46, "angle_from_the_leaving_atom": 108}]}, {"point": "saddle 1", "what": "Between the two ends of its descents, Si2–O7 forms and H22 moves from O7 to O8.", "unstable_mode_per_cm": "562i", "that_mode_mostly_changes": ["O7–H22", "O8–H22"], "free_energy_at_25_C_kJ_per_mol": {"ωB97M-V": 66.0, "PBE0-D3(BJ)": 61.8, "r²SCAN-D4": 50.7, "LC-ωPBE-D3(BJ)": 71.6, "ωB97M-V in C-PCM": 64.7}, "energy_without_thermal_terms_by_ωB97M-V_kJ_per_mol": 13.2, "centre": "Si2", "centre's_charge": 0.63, "centre's_neighbours": [{"atoms": "Si2–Si5", "group": "SiH₃, which leaves", "length_ang": 2.342, "bond_order": 0.95, "charge": 0.36}, {"atoms": "Si2–O1", "group": "OH", "length_ang": 1.709, "bond_order": 0.67, "charge": -0.85, "hydrogen_bonds_accepted": 1, "angle_from_the_leaving_atom": 120}, {"atoms": "Si2–Si3", "group": "SiH₃", "length_ang": 2.347, "bond_order": 0.94, "charge": 0.35, "angle_from_the_leaving_atom": 118}, {"atoms": "Si2–Sn4", "group": "SnH₃", "length_ang": 2.757, "bond_order": 0.73, "charge": 0.24, "angle_from_the_leaving_atom": 93}, {"atoms": "Si2–O7", "group": "O(O)", "length_ang": 2.005, "bond_order": 0.31, "charge": -0.45, "hydrogen_bonds_accepted": 1, "angle_from_the_leaving_atom": 92}], "other_changing_bonds": [{"atoms": "O7–H22", "length_ang": 1.211, "bond_order": 0.42}, {"atoms": "O8–H22", "length_ang": 1.208, "bond_order": 0.42}]}, {"point": "intermediate 1", "what": "an adduct", "molecules": "Si₃SnH₁₁O₃⁻ + H₃O⁺ + 2 H₂O", "free_energy_at_25_C_kJ_per_mol": {"ωB97M-V": 65.2, "PBE0-D3(BJ)": 63.0, "r²SCAN-D4": 52.1, "LC-ωPBE-D3(BJ)": 80.8, "ωB97M-V in C-PCM": 69.4}, "energy_without_thermal_terms_by_ωB97M-V_kJ_per_mol": 7.2, "centre": "Si2", "centre's_charge": 0.87, "centre's_neighbours": [{"atoms": "Si2–Si5", "group": "SiH₃, which leaves", "length_ang": 2.337, "bond_order": 0.95, "charge": 0.35}, {"atoms": "Si2–O1", "group": "OH", "length_ang": 1.689, "bond_order": 0.69, "charge": -0.86, "hydrogen_bonds_accepted": 1, "angle_from_the_leaving_atom": 117}, {"atoms": "Si2–Si3", "group": "SiH₃", "length_ang": 2.344, "bond_order": 0.94, "charge": 0.34, "angle_from_the_leaving_atom": 119}, {"atoms": "Si2–Sn4", "group": "SnH₃", "length_ang": 3.176, "bond_order": 0.36, "charge": -0.03, "angle_from_the_leaving_atom": 82}, {"atoms": "Si2–O7", "group": "O(O)", "length_ang": 1.772, "bond_order": 0.54, "charge": -0.51, "hydrogen_bonds_accepted": 1, "angle_from_the_leaving_atom": 103}]}, {"point": "saddle 2", "what": "Between the two ends of its descents, Si5–O7 forms, Si2–Si5 breaks, O6–O7 breaks, H23 moves from O8 to O6 and H25 moves from O9 to O8.", "unstable_mode_per_cm": "483i", "that_mode_mostly_changes": ["O6–O7", "Si5–O7"], "free_energy_at_25_C_kJ_per_mol": {"ωB97M-V": 112.9, "PBE0-D3(BJ)": 96.2, "r²SCAN-D4": 58.4, "LC-ωPBE-D3(BJ)": 137.8, "ωB97M-V in C-PCM": 114.2}, "energy_without_thermal_terms_by_ωB97M-V_kJ_per_mol": 50.9, "centre": "Si2", "centre's_charge": 0.75, "centre's_neighbours": [{"atoms": "Si2–Si5", "group": "SiH₃, which leaves", "length_ang": 2.442, "bond_order": 0.73, "charge": 0.33}, {"atoms": "Si2–O1", "group": "OH", "length_ang": 1.717, "bond_order": 0.64, "charge": -0.88, "hydrogen_bonds_accepted": 1, "angle_from_the_leaving_atom": 139}, {"atoms": "Si2–Si3", "group": "SiH₃", "length_ang": 2.345, "bond_order": 0.94, "charge": 0.34, "angle_from_the_leaving_atom": 108}, {"atoms": "Si2–Sn4", "group": "SnH₃", "length_ang": 2.709, "bond_order": 0.74, "charge": 0.29, "angle_from_the_leaving_atom": 89}, {"atoms": "Si2–O7", "group": "O(O)", "length_ang": 1.767, "bond_order": 0.54, "charge": -0.56, "hydrogen_bonds_accepted": 1, "angle_from_the_leaving_atom": 73}], "other_changing_bonds": [{"atoms": "Si5–O7", "length_ang": 2.574, "bond_order": 0.15}, {"atoms": "O6–O7", "length_ang": 1.652, "bond_order": 0.78}, {"atoms": "O8–H25", "length_ang": 1.552, "bond_order": 0.18}, {"atoms": "O9–H25", "length_ang": 1.028, "bond_order": 0.65}]}, {"point": "the products' complex", "molecules": "Si₃SnH₁₀O₂ + 4 H₂O", "free_energy_at_25_C_kJ_per_mol": {"ωB97M-V": -498.9, "PBE0-D3(BJ)": -475.8, "r²SCAN-D4": -490.2, "LC-ωPBE-D3(BJ)": -488.7, "ωB97M-V in C-PCM": -498.2}, "energy_without_thermal_terms_by_ωB97M-V_kJ_per_mol": -561.5, "centre": "Si2", "centre's_charge": 1.01, "centre's_neighbours": [{"atoms": "Si2–Si5", "group": "SiH₃(O), which leaves", "length_ang": 3.196, "bond_order": 0, "charge": 1.03}, {"atoms": "Si2–O1", "group": "OH", "length_ang": 1.656, "bond_order": 0.77, "charge": -0.89, "hydrogen_bonds_accepted": 1}, {"atoms": "Si2–Si3", "group": "SiH₃", "length_ang": 2.348, "bond_order": 0.94, "charge": 0.35}, {"atoms": "Si2–Sn4", "group": "SnH₃", "length_ang": 2.6, "bond_order": 0.9, "charge": 0.43}, {"atoms": "Si2–O7", "group": "O(Si)", "length_ang": 1.648, "bond_order": 0.71, "charge": -1.01, "hydrogen_bonds_accepted": 0}]}], "barrier": {"at_25_C_kJ_per_mol": {"ωB97M-V": 112.9, "PBE0-D3(BJ)": 96.2, "r²SCAN-D4": 58.4, "LC-ωPBE-D3(BJ)": 137.8, "ωB97M-V in C-PCM": 114.2}, "range_over_the_methods_kJ_per_mol": 79.4, "that_range_as_percent_of_ωB97M-V's_barrier": 70, "by_ωB97M-V_it_runs": "from the separate reactants to saddle 2", "its_parts_by_ωB97M-V_kJ_per_mol": {"energy_in_a_vacuum": 1.7, "the_continuum": 49.2, "zero_point_energy": 3.6, "thermal_enthalpy": -3.9, "minus_T_times_entropy": 62.3}, "the_same_rise_by_the_structures'_B3LYP-D4_kJ_per_mol": 98.9}, "rates": [{"celsius": 25, "barrier_by_ωB97M-V_kJ_per_mol": 112.9, "log10_of_the_rate_per_second_with_1_mol_per_L_of_etchant": {"ωB97M-V": -7.0, "PBE0-D3(BJ)": -4.1, "r²SCAN-D4": 2.6, "LC-ωPBE-D3(BJ)": -11.3, "ωB97M-V in C-PCM": -7.2}, "log10_of_the_dilute_rate_constant_from_the_separate_reactants_by_ωB97M-V_L_per_mol_s": -7.0}, {"celsius": 80, "barrier_by_ωB97M-V_kJ_per_mol": 124.7, "log10_of_the_rate_per_second_with_1_mol_per_L_of_etchant": {"ωB97M-V": -5.6, "PBE0-D3(BJ)": -3.1, "r²SCAN-D4": 2.5, "LC-ωPBE-D3(BJ)": -9.3, "ωB97M-V in C-PCM": -5.8}}], "net_reaction": {"about": "That bond's reaction with the neutral reagent, between separate molecules in the continuum with no explicit water, each at 1 mol/L but for water, which is pure. The path's own products may differ from these, as by taking up water. Against eight measured equilibria, ωB97M-V's net reactions are 28 kJ/mol (109%) too favourable for the four in which HF replaces a borate's OH, and 6 (47%) off on average for the rest.", "smiles": "OO + O[Si]([SiH3])([SiH3])[SnH3] >> O + O[Si]([SiH3])([SnH3])O[SiH3]", "free_energy_at_25_C_kJ_per_mol": {"ωB97M-V": -515.0, "PBE0-D3(BJ)": -486.8, "r²SCAN-D4": -501.0, "LC-ωPBE-D3(BJ)": -503.5, "CCSD(T)": -522.5, "ωB97M-V in C-PCM": -517.2}, "energy_without_thermal_terms_by_ωB97M-V_kJ_per_mol": -532.0}, "other_saddles_or_held_points": {"about": "These are the structures' own B3LYP-D4 energies, with no thermal terms, above the reactants' complex. None is on the paths above.", "list": [{"between": ["the reactants' complex", "a side reaction's product"], "is_a_saddle": true, "energy_kJ_per_mol": 63.6, "changing_bonds_ang": ["Si–Sn 2.75", "Si–O 2.00", "O–H 1.21", "O–H 1.21"]}, {"between": ["the products' complex", "a side reaction's product"], "is_a_saddle": true, "energy_kJ_per_mol": 76.5, "changing_bonds_ang": ["Si–Sn 2.83", "Si–Si 2.42", "Si–O 2.54", "O–O 1.65", "O–H 1.50", "O–H 1.04"]}, {"between": ["intermediate 1", "a side reaction's product"], "is_a_saddle": true, "energy_kJ_per_mol": 78.1, "changing_bonds_ang": ["Si–Si 2.48", "Si–O 2.50", "O–O 1.64"]}, {"between": ["the reactants' complex", "an intermediate with the bond whole"], "is_a_saddle": true, "energy_kJ_per_mol": 89.2, "changing_bonds_ang": ["Si–O 1.99", "O–H 1.54", "O–H 1.15", "O–H 1.28", "O–H 1.03"]}, {"between": ["the reactants' complex", "the products' complex"], "is_a_saddle": true, "energy_kJ_per_mol": 95.3, "changing_bonds_ang": ["Si–Si 2.47", "Si–O 2.53", "Si–O 2.04", "O–O 1.71", "O–H 1.03", "O–H 1.54"]}, {"between": ["the products' complex", "an intermediate with the bond whole"], "is_a_saddle": true, "energy_kJ_per_mol": 100.6, "changing_bonds_ang": ["Si–Si 2.42", "Si–O 2.52", "Si–O 1.83", "O–O 1.57", "O–H 1.66"]}]}, "starts_in_the_search": 28077, "series": ["Si(SiH₃)(OH)R–SiH₃, in which what changes is the group R on the centre", "Si(SiH₃)(SnH₃)(OH)–SiH₃ with each etchant"], "structures_ang": {"the separate cluster": ["O 1.414 1.613 0.447", "Si 0.271 0.422 0.126", "Si -1.007 0.221 2.083", "Si -1.113 1.021 -1.680", "Sn 1.419 -1.844 -0.406", "H 2.071 1.806 -0.241", "H -0.157 -0.187 3.232", "H -1.680 1.503 2.425", "H -2.046 -0.820 1.862", "H -1.848 2.286 -1.410", "H -2.104 -0.064 -1.911", "H -0.313 1.202 -2.921", "H 0.260 -3.073 -0.717", "H 2.404 -2.367 0.903", "H 2.428 -1.717 -1.792"], "the reactants' complex": ["O 0.602 1.152 0.719", "Si -0.286 -0.003 1.548", "Si 0.626 -0.153 3.704", "Sn -0.129 -2.340 0.421", "Si -2.559 0.592 1.631", "O -0.475 2.273 -1.488", "O 0.611 2.590 -2.382", "O 2.376 0.761 -1.340", "O -1.352 0.026 -2.557", "O 1.115 -1.058 -2.984", "H 0.159 1.615 -0.041", "H 0.537 1.146 4.423", "H 2.057 -0.558 3.644", "H -0.124 -1.179 4.476", "H -0.430 -3.583 1.574", "H 1.428 -2.630 -0.247", "H -1.281 -2.539 -0.841", "H -2.771 1.896 2.317", "H -3.117 0.690 0.256", "H -3.304 -0.462 2.369", "H -0.878 1.448 -1.904", "H 1.341 1.997 -2.063", "H 1.969 0.779 -0.444", "H 3.327 0.906 -1.215", "H -1.777 -0.510 -1.868", "H -0.489 -0.432 -2.731", "H 1.654 -0.484 -2.391", "H 1.170 -1.941 -2.586"], "saddle 1": ["O -0.785 -1.548 -0.650", "Si 0.227 -0.917 0.574", "Si 0.009 1.287 1.351", "Sn -1.400 -1.835 2.601", "Si 2.077 -2.147 1.315", "O 1.559 -1.255 -1.951", "O 1.257 -0.210 -0.994", "O 0.219 1.419 -2.445", "O -2.188 0.359 -2.112", "O 0.447 3.958 -1.661", "H -1.383 -2.263 -0.386", "H 0.924 2.292 0.743", "H 0.269 1.249 2.815", "H -1.388 1.755 1.140", "H -0.652 -2.207 4.129", "H -2.693 -0.772 3.093", "H -2.268 -3.308 2.252", "H 1.785 -3.606 1.252", "H 3.346 -1.902 0.576", "H 2.299 -1.797 2.745", "H 0.690 -1.708 -2.017", "H 0.764 0.649 -1.690", "H -2.769 0.844 -1.505", "H 0.311 2.366 -2.138", "H -1.802 -0.369 -1.571", "H 0.911 4.009 -0.810", "H 0.983 4.490 -2.270", "H -0.749 1.167 -2.384"], "intermediate 1": ["O -0.752 -1.450 -0.577", "Si 0.473 -0.818 0.400", "Si 0.133 1.258 1.433", "Sn -1.361 -1.759 2.815", "Si 1.964 -2.332 1.372", "O 1.836 -1.225 -1.874", "O 1.392 -0.172 -0.971", "O 0.260 1.512 -2.604", "O -1.921 0.227 -2.410", "O 0.065 3.913 -1.699", "H -1.395 -2.029 -0.141", "H 0.865 2.381 0.775", "H 0.607 1.171 2.838", "H -1.312 1.607 1.426", "H -0.800 -2.752 4.174", "H -2.324 -0.628 3.786", "H -2.718 -2.814 2.354", "H 1.396 -3.706 1.396", "H 3.281 -2.398 0.673", "H 2.213 -1.898 2.772", "H 1.025 -1.431 -2.379", "H 0.797 0.951 -1.954", "H -2.642 0.723 -1.991", "H 0.198 2.466 -2.238", "H -1.611 -0.419 -1.727", "H 0.479 3.982 -0.822", "H 0.532 4.562 -2.251", "H -0.682 1.079 -2.578"], "saddle 2": ["O 1.194 -0.087 1.017", "Si -0.511 0.072 0.888", "Si -1.413 1.460 2.548", "Sn -0.629 -2.334 2.129", "Si -2.323 -0.646 -0.584", "O 0.772 2.230 -0.500", "O -0.428 1.096 -0.550", "O 2.172 2.036 -2.838", "O 0.798 -0.095 -2.575", "O 2.058 -1.711 -1.055", "H 1.642 0.718 0.697", "H -0.576 1.452 3.781", "H -1.559 2.881 2.118", "H -2.766 0.963 2.927", "H 0.202 -3.587 1.255", "H -2.176 -3.046 2.472", "H 0.166 -2.344 3.676", "H -1.872 -1.854 -1.330", "H -2.972 0.264 -1.568", "H -3.379 -1.076 0.376", "H 0.225 3.012 -0.308", "H 0.222 0.333 -1.860", "H 1.759 2.301 -1.977", "H 3.123 1.960 -2.659", "H 1.447 0.664 -2.820", "H 1.339 -0.814 -2.061", "H 1.656 -2.592 -0.991", "H 1.827 -1.255 -0.209"], "the products' complex": ["O -1.418 -0.621 -0.763", "Si 0.145 -1.162 -0.707", "Si 0.484 -2.551 -2.570", "Sn 0.592 -2.334 1.571", "Si 2.512 0.974 -0.495", "O -0.209 3.135 0.310", "O 1.148 0.136 -0.865", "O -0.406 1.414 2.414", "O -1.551 1.967 -1.784", "O -2.477 -0.124 1.601", "H -1.579 1.028 -1.491", "H 0.132 -1.849 -3.835", "H 1.914 -2.956 -2.637", "H -0.348 -3.778 -2.459", "H -0.845 -2.979 2.260", "H 1.706 -3.635 1.410", "H 1.263 -1.239 2.717", "H 2.544 1.284 0.954", "H 3.705 0.163 -0.842", "H 2.521 2.225 -1.284", "H -0.722 2.766 -0.451", "H -1.738 0.426 1.978", "H 0.385 0.851 2.411", "H -0.288 2.038 1.651", "H -2.479 2.237 -1.859", "H -0.641 3.976 0.522", "H -1.874 -0.451 0.118", "H -2.478 -0.940 2.126"]}, "run_times": ["search by a learned potential (OrbMol-v2) plus a model of solvation, 3 runs (28 atoms): 577 to 728 s each on 32 vCPUs (AMD EPYC, Intel Xeon).", "convergence of saddles, with the descents to their ends, by B3LYP-D4 in C-PCM water, in PySCF, 18 runs (28 atoms): 149 to 2,094 s each on 8 vCPUs (AMD EPYC, Intel Xeon).", "relaxation of the lowest candidates by B3LYP-D4 in C-PCM water, in PySCF, 7 runs (16 to 28 atoms): 204 to 1,668 s each on 8 vCPUs (AMD EPYC, Intel Xeon).", "vibrations by B3LYP-D4 in C-PCM water, in PySCF, 6 runs (28 atoms): 485 to 718 s each on 32 vCPUs (AMD EPYC, Intel Xeon).", "def2-TZVPD single points in PySCF, in four functionals in SMD water, and in ωB97M-V also in C-PCM and a vacuum, 14 runs (3 to 28 atoms): 18 to 1,717 s each on 4 vCPUs (AMD EPYC, Intel Xeon).", "search by a learned potential (OrbMol-v2) plus a model of solvation, 3 runs (13 to 16 atoms): 61 to 136 s each on 16 vCPUs (AMD EPYC).", "relaxation of the lowest candidates by B3LYP-D4 in C-PCM water, in PySCF, 4 runs (3 to 15 atoms): 17 to 351 s each on 4 vCPUs (AMD EPYC).", "vibrations by B3LYP-D4 in C-PCM water, in PySCF, 2 runs (15 to 16 atoms): 181 to 227 s each on 16 vCPUs (AMD EPYC).", "vibrations by B3LYP-D4 in C-PCM water, in PySCF, 3 runs (3 to 13 atoms): 7 to 184 s each on 4 vCPUs (AMD EPYC, Intel Xeon).", "search by a learned potential (OrbMol-v2) plus a model of solvation, 2 runs (3 to 4 atoms): 10 to 60 s each on 4 vCPUs (AMD EPYC)."]}